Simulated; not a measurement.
{"material": "amorphous Hf₃₆Sc₂₆Zr₂₃Al₁₅ oxide", "nominal_atomic_percent": {"Al": 5.37, "Hf": 12.88, "O": 64.22, "Sc": 9.3, "Zr": 8.23}, "how_its_cells_were_made": "The learned potential PET-MAD-S 1.6 cooled 6 melts of about 101 atoms (starting temperature 4100 to 4500 K) at 90 to 290 K/ps, with its pressure corrected to DFT's, to 45% of their starting temperature, and then to 300 K in a few ps. VASP, in r²SCAN+rVV10 without spin, then relaxed each glass's atoms and volume at 0 K. Springs kept the hot anions from pairing. So fast a quench leaves more disorder than a real glass has, and the composition may really crystallise or unmix.", "cell": "Number 2 of 6. One cell's values scatter about the glass's.", "atoms_in_the_cell": {"Al": 6, "Hf": 13, "O": 66, "Sc": 10, "Zr": 8}, "structure": {"method": "A learned potential's quench, last relaxed in r²SCAN+rVV10 by our DFT code.", "cubic_cell_side_angstrom": 10.687, "positions_angstrom": {"Al": [[2.31, 2.53, 7.88], [5.77, 3.16, 8.52], [10.11, 1.76, 2.68], [6.6, 5.91, 4.47], [7.91, 4.1, 1.53], [2.64, 4.91, 1.7]], "Hf": [[8.72, 5.38, 9.52], [10.27, 1.38, 8.11], [6.29, 9.59, 1.11], [4.13, 0.21, 9.04], [7.72, 1.76, 10.07], [0.44, 3.4, 0.12], [1.74, 3.44, 3.86], [7.83, 0.04, 6.42], [9.21, 9.11, 3.08], [3.46, 7.41, 3.14], [4.27, 2.89, 0.44], [8.29, 7.35, 6.76], [0.26, 4.81, 7.18]], "O": [[2.0, 7.24, 9.48], [4.26, 9.02, 4.03], [10.6, 10.18, 9.36], [7.84, 1.76, 5.29], [0.47, 4.67, 4.97], [0.5, 1.69, 1.3], [3.35, 1.14, 0.09], [7.47, 3.61, 8.83], [7.26, 8.36, 2.47], [2.43, 9.86, 9.27], [5.55, 2.47, 3.91], [0.08, 4.65, 9.19], [2.48, 4.1, 0.07], [1.19, 1.75, 6.83], [8.14, 9.5, 4.84], [9.74, 8.24, 7.98], [4.71, 6.78, 10.17], [7.2, 6.53, 8.34], [5.63, 1.71, 9.63], [9.63, 2.13, 9.98], [4.69, 8.27, 1.6], [8.97, 0.45, 2.77], [6.93, 2.62, 1.2], [3.05, 7.27, 5.28], [6.2, 0.05, 2.71], [5.31, 6.44, 3.26], [2.96, 5.31, 3.53], [6.74, 7.41, 5.39], [1.79, 9.18, 1.07], [7.05, 7.99, 10.57], [5.05, 9.52, 10.15], [5.88, 2.9, 6.82], [4.54, 3.96, 9.41], [4.7, 4.76, 1.41], [9.17, 5.61, 7.46], [4.32, 6.36, 7.68], [8.09, 1.09, 8.15], [9.89, 0.11, 6.56], [0.58, 1.83, 4.0], [0.14, 9.49, 4.24], [7.73, 10.54, 10.69], [1.11, 6.68, 6.97], [1.44, 7.51, 3.26], [9.85, 9.11, 1.12], [1.33, 2.08, 9.3], [7.18, 5.25, 0.24], [7.32, 9.04, 7.7], [9.72, 7.02, 10.31], [7.39, 5.3, 2.8], [2.37, 4.31, 7.6], [2.59, 6.62, 1.24], [3.05, 0.51, 5.25], [9.38, 4.34, 0.57], [3.26, 3.38, 5.19], [4.5, 9.28, 7.72], [9.76, 3.1, 7.12], [5.75, 10.63, 5.7], [3.2, 3.06, 2.35], [3.8, 1.66, 7.66], [1.64, 9.25, 6.46], [9.66, 7.02, 5.16], [9.71, 6.94, 2.62], [8.98, 3.19, 2.88], [5.27, 5.03, 5.27], [8.02, 4.96, 5.17], [0.89, 4.41, 2.16]], "Sc": [[3.27, 8.33, 0.06], [7.29, 1.65, 3.28], [6.24, 9.11, 4.17], [3.69, 9.39, 5.88], [4.7, 4.2, 3.43], [1.34, 0.2, 0.12], [7.89, 3.4, 6.51], [3.27, 5.58, 9.31], [0.93, 0.35, 5.4], [0.53, 7.48, 1.3]], "Zr": [[4.67, 1.72, 5.57], [9.52, 5.32, 3.75], [0.87, 7.76, 5.13], [8.95, 8.87, 9.94], [1.04, 8.5, 8.28], [3.54, 5.48, 6.1], [5.73, 7.86, 8.69], [6.04, 6.5, 1.25]]}}, "density": {"method": "The volume that VASP's r²SCAN+rVV10 gave after the learned potential's quench.", "known_error": "It was 4% from the measured density (root mean square) in 45 oxide glasses and dense films.", "g_per_cm3": 6.42}, "thermal_conductivity": {"method": "Calculated by the harmonic theory of Allen and Feldman, in r²SCAN+rVV10 without spin, by our plane-wave PAW DFT code. That relaxed the cell's atoms again at its volume, to 0.003 eV/Å, and found its force constants by perturbation theory, at 500 eV and Γ. They were interpolated to 4×4×4 wavevectors, with the long-ranged forces of the Born charges. A mode's diffusivity sums its couplings to the others by the heat flux, and we gave that sum's delta function a Gaussian's standard deviation of 1.2 meV, which is four spacings of the lower half of the modes. The modes have Bose–Einstein statistics, and the structure is frozen at every temperature. Anharmonicity, the long free paths of sound waves, any electrons' heat and a film's interfaces are left out.", "known_error": "It usually reads low, and it failed its check on films. For about 55 bulk oxide glasses at room temperature, it gave a median 0.8 of the measured value, and 0.65 to 1.1 for eight in ten. About a quarter of those were measured as diffusivities, which we multiplied by our own heat capacities. For 19 oxide and nitride films the median was 0.8 too, but that range was 0.5 to 1.6, and it predicted the changes between one laboratory's films no better than assuming none. In–Zn and In–Ga–Zn oxides read 0.45 to 0.75, and no oxide of Hf or Zr could be checked. Other temperatures are nearly unchecked, and the cold values can be much lower still, as Si₃N₄'s was at 100 K.", "at_300_k_w_per_m_k": 0.961, "along_x_y_and_z_at_300_k_w_per_m_k": [0.982, 0.905, 0.997], "by_temperature_w_per_m_k": {"100 K": 0.43, "150 K": 0.63, "200 K": 0.779, "250 K": 0.886, "300 K": 0.961, "400 K": 1.06, "500 K": 1.11, "600 K": 1.14}}, "dielectric_response": {"method": "Perturbation theory in r²SCAN+rVV10 by our DFT code, on a shifted 2×2×2 mesh, with the ions' part from the harmonic modes at Γ. One soft mode can dominate that part in a cell.", "known_error": "These weren't themselves checked against measurements. In 356 oxide cells both constants were a median 2% above those of a method in VASP, whose static constant erred by about 25% against measured oxides. That one was 1.6 to 1.8 times too high for five of nine films with much La or Zr, and only 0.4 to 0.6 of the four highest measured constants, those of Nb₂O₅, SrTa₂O₆, LaLuO₃ and a bismuth borate.", "electronic_dielectric_constant": 4.32, "static_dielectric_constant": 21.9, "mean_born_charges_e": {"Al": 2.88, "Hf": 5.09, "O": -2.46, "Sc": 3.83, "Zr": 5.04}}, "notes_on_the_results": {"remarks": ["1 of the 6 melts showed Bragg peaks at first, and ended amorphous only when cooled again, faster."]}, "run_times": ["r²SCAN+rVV10 relaxation, perturbation theory with a field and Allen–Feldman sums in our DFT code (103 atoms): 782 s on 16 vCPUs (AMD EPYC)."]}